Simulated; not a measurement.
{"formula": "Zn2P2S7", "space_group": "C2", "property": "quasiparticle band gap", "method": {"name": "G₀W₀ from r²SCAN, without phonons or spin–orbit coupling, but for the values that name the coupling", "program": "dft", "known_error": "In our tests on 44 semiconductors without heavy atoms, none an oxide, G₀W₀ from r²SCAN missed the measured band gap by 0.15 eV on average, and was more often too wide."}, "notes": ["For the gap with spin–orbit coupling, each band edge is moved as the coupling moves it in r²SCAN.", "Excitons absorb light below this gap: by some tens of meV in a covalent semiconductor, by up to several tenths of an eV in an oxide, and by 1 to 4 eV where molecular ions or separate groups, such as NO₂⁻ or VO₄³⁻, hold them.", "The DFT code gives the quasiparticle levels, and our own scripts extrapolate them in plane waves and k-points and interpolate them onto a denser mesh of k-points.", "Coordinates of k are in the reciprocal axes of the conventional cell."], "values": {"band_gap_eV": 3.92, "gap_type": "indirect", "valence_top_at": "zone-boundary point k = (0.5, 0.5, −0.5)", "conduction_bottom_at": "zone-boundary point k = (1, 0, −0.5)", "least_direct_gap_eV": 4.06, "least_direct_gap_at": "zone-boundary point k = (1, 0, −0.5)", "numerical_error_eV": 0.07, "quasiparticle_weight_at_valence_top": 0.77, "quasiparticle_weight_at_conduction_bottom": 0.79, "gap_between_the_same_states_in_r²SCAN_eV": 2.66, "gap_between_the_same_states_with_bare_exchange_eV": 9.9, "band_gap_with_spin_orbit_eV": 3.92, "least_direct_gap_with_spin_orbit_eV": 4.06}, "structure": {"cell": {"a": 10.647, "b": 5.617, "c": 8.294, "beta": 105.78}, "sites": [["Zn", "4c", 0.2048, 0, 0.6484], ["P", "4c", 0.0771, 0.9723, 0.2096], ["S", "2a", 0, 0.204, 0], ["S", "4c", 0.0525, 0.7617, 0.7252], ["S", "4c", 0.1356, 0.2301, 0.3968], ["S", "4c", 0.2201, 0.789, 0.1506]], "relaxed_in": "r²SCAN", "starting_structure": "a calculated one from the Open Quantum Materials Database"}, "ground_state": {"method": "r²SCAN", "program": "dft", "energy_above_hull_meV_per_atom": 9, "band_gap_eV": 2.66, "magnetic_order": "none"}, "notes_on_the_results": {"notes": ["On 32 k-points, with the screening and the empty bands cut off at 100 eV, G₀W₀'s gap is an unconverged 3.86 eV. Extrapolating the mesh, from 15 and 32 points, changes that by −0.02 eV. Extrapolating the basis, by runs with harder PAW files and cutoffs of up to 260 eV on a coarser mesh, and by a remainder that is fitted to higher cutoffs in small cells, changes it by +0.08 eV. The numerical error is about ±0.07 eV, mostly from the basis.", "Spin–orbit coupling changes r²SCAN's gap by under 0.02 eV."]}, "run_times": {"this_property": ["G₀W₀@r²SCAN quasiparticle energies with their ground state, 4 runs (11 atoms): from 20 s (3 k-points, 580 bands, 100 eV screening cutoff) to 58 s (3 k-points, 1,195 bands, 165 eV screening cutoff) on 4 vCPUs (Intel Xeon), summing to 2.6 min.", "G₀W₀@r²SCAN quasiparticle energies with their ground state, 2 runs (11 atoms): 46 s (3 k-points, 2,318 bands, 260 eV screening cutoff) and 70 s (32 k-points, 580 bands, 100 eV screening cutoff) on 16 vCPUs (Intel Xeon).", "r²SCAN single point with band energies, 2 runs (11 atoms, 48 k-points): 9 s (bands at 2 k-points) and 21 s (bands at 11 k-points) on 4 vCPUs (Intel Xeon).", "r²SCAN+SOC single point with band energies (11 atoms, 48 k-points, with a search for the band edges over many further k-points): 20 s on 16 vCPUs (Intel Xeon).", "Together these used 49 vCPU-minutes."]}}